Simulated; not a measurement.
{"formula": "Ta3Ni4Si4", "space_group": "Immm", "property": "optical response and colour of a metal", "method": {"name": "r²SCAN", "program": "dft", "known_error": "In our tests on 21 metals, its reflectance near 633 nm missed the measured one by 4 percentage points in the median, but by 19 to 28 in copper, TiN and AuAl₂, and in an earlier test by 38 in VN."}, "notes": ["The spectrum is that of independent particles, without local fields or spin–orbit coupling. The free electrons' damping isn't calculated, but taken as 0.1 eV. The transitions between bands are smeared by 0.1 eV, and their lifetimes, which would smooth peaks and dips, are left out.", "A reflectance is a flat surface's at normal incidence, and the colour is that of its mirror reflection in daylight. They and ε are means over polarisations. The film is free-standing and has that mean ε, and the sunlight is AM1.5G. The sphere is far smaller than the wavelength, and a value for a range is a mean over photon energy.", "The lowest plasmon is taken as the first energy at which ε₁ rises through zero with an ε₂ under 2, or under 5 if that zero is sharp. The strongest peak of energy loss can lie far higher. Over 8 eV ε₁ often grazes zero, so the plasmon can be many eV wide, and another zero could have counted. Its energy hasn't been tested against measurement."], "structure": {"cell": {"a": 3.717, "b": 6.277, "c": 12.247}, "sites": [["Ta", "2a", 0, 0, 0], ["Ta", "4j", 0.5, 0, 0.3796], ["Ni", "8l", 0, 0.3015, 0.3257], ["Si", "4h", 0, 0.1961, 0.5], ["Si", "4i", 0, 0, 0.2156]], "relaxed_in": "r²SCAN", "starting_structure": "a calculated one from the Alexandria database"}, "values": {"unscreened_plasma_energy_of_free_electrons_eV": 3.22, "least_unscreened_plasma_energy_over_polarisations_eV": 2.74, "polarisation_of_plasmon_and_onset": "along b", "lowest_plasmon_eV": 20.96, "interband_onset_eV": null, "reflectance_percent": {"450 nm": 47, "550 nm": 48, "633 nm": 47, "650 nm": 48}, "permittivity_at_633_nm": {"ε1": 9.0, "ε2": 19}, "interband_ε2": {"0.5 eV": 34, "0.75 eV": 26, "1 eV": 27, "1.25 eV": 25, "1.5 eV": 19, "2 eV": 18, "3 eV": 16, "5 eV": 11}, "colour_CIELAB": {"L*": 75, "a*": -1, "b*": 1, "C*": 1}, "sunlight_absorbed_by_an_opaque_piece_percent": 49, "daylight_through_a_10_nm_film_percent": 24, "width_of_hyperbolic_range_eV": 0.0, "absorption_of_a_small_sphere_in_water_um2_per_um3": {"400 to 700 nm": 11, "700 to 1350 nm": 5.4}, "mean_interband_ε2_from_800_to_2500_nm": 25}, "ground_state": {"method": "r²SCAN", "program": "dft", "energy_above_hull_meV_per_atom": 73, "magnetic_order": "none"}, "notes_on_the_results": {"notes": ["The free electrons' plasma energy is 3.22 eV (3.1 along a, 3.7 along b and 2.7 along c). The plasmon is given for light polarised along b, where the crystal conducts best. That polarisation's ε₁ first rises through zero at 0.95 eV, but with an ε₂ of 19 that is too damped to count as a plasmon. The lowest zero that is sharp, or has little loss, is the plasmon at 20.96 eV.", "For light polarised along b, the ε₂ of the transitions between bands is already over 1 at 0.3 eV, the lowest energy that is looked at, so no onset is given. A clear window, in which it stays under 1 just above the plasmon, is looked for only where the plasmon lies under 5 eV.", "At 633 nm, depending on the polarisation, it reflects 46% along a, 50% along b and 46% along c, a contrast of 5 points by the unrounded values.", "The absorption of a small sphere of it in water has no strong, clear peak between 0.5 and 5 eV, but rises to 42 μm² per μm³ by 5 eV. The sphere's plasmon needs ε₁ near −3.5 and a small ε₂.", "From 6.43 eV to 7.28 eV, ε₁ is negative for one polarisation and positive for another, and that is the widest of several such stretches. But to count as hyperbolic it has to be larger in size than ε₂ in both, and no such range is 0.05 eV wide. Within that stretch it comes nearest at 6.80 eV, where ε is −1.3 + 9.9i along a, 1.3 + 10i along b and −0.79 + 8.3i along c."]}, "run_times": {"this_property": ["r²SCAN single point with independent-particle optics (11 atoms, 432 k-points, 146 bands, k·p interpolation between the k-points): 77 s on 4 vCPUs (AMD EPYC)."]}}